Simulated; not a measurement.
{"material": "P-6m2 MoP(0001) on P-62m Pd₂Si(0001)", "family": "joints between two conductors", "design": {"substrate": "Pd2Si", "film": "MoP", "fit": 1}, "method": "One abrupt interface between two stoichiometric slabs in vacuum, at 0 K, with the film strained to the substrate. Indices are on the axes of each space group's standard setting. Each crystal was relaxed beforehand in r²SCAN+rVV10 in VASP. The learned potential PET-MAD ranked its faces and endings, and with D3 chose the arrangement, and but for magnetic metals and some other magnets set the film's thinning and inner displacements and each slab's far face, which DFT holds as they are. r²SCAN+rVV10 in our DFT code (PAW, 480 eV, dipole correction) relaxed up to 6 Å on each side of the interface, and the same atoms of each slab alone, for up to three pairs of endings. The values are those of the pair with the highest work of separation less the cost of its two cuts, which is the potential's less what the bare slabs gain in DFT.", "check_against_measurements": {"summary": "The works were compared with published values for 30 pairs. The 6 pairs of solid elements, whose values rest on estimated surface energies, were 0.27 J/m² off (root mean square), but the 24 of a metal on a carbide, nitride or boride, mostly measured as liquid drops and then raised by 28% (the median by which the solid metals' calculated surface energies exceed their liquids' measured surface tensions), were 1.3 J/m² too high on average, and their differences hardly beat predicting none (1.15 against 1.26 J/m²). The work functions of 41 faces, nearly all of elements, were 0.31 eV off, and 0.11 eV too low on average. Works between other compounds, and the distance, are unchecked. About a fifth of the library was added after this comparison: most of its magnets, ordered alloys and semimetals, every crystal of over 24 atoms, and those with Pr, Nd or a noble gas.", "properties": {"work of separation": {"bar": "missed, with an error in a change of 1.18 J/m², against a bar of 0.45 and 1.44 for predicting no change", "least_change_taken_as_resolved": "1.45 J/m²"}, "contact potential": {"bar": "missed, with an error in a change of 0.41 eV, against a bar of 0.30 and 0.82 for predicting no change", "least_change_taken_as_resolved": "0.45 eV"}}}, "warnings": ["Nothing tests how far the two crystals would react in time, or whether this interface could be grown. Other faces, endings or oxygen contents can give very different values."], "substrate": {"formula": "Pd2Si", "space_group": "P-62m", "lattice_lengths_A": [6.466, 6.466, 3.492], "face": "(0001)", "cells_in_the_ending": 1, "outer_planes_before_relaxing": "Pd₃Si₂, Pd₃Si at 1.7 Å", "on_the_relaxed_bare_face": "each element's outermost atom lies at a depth of 0.0 Å for Pd and 0.3 Å for Si", "bare_work_function_eV": 4.53}, "film": {"formula": "MoP", "space_group": "P-6m2", "lattice_lengths_A": [3.229, 3.229, 3.18], "face": "(0001)", "cells_in_the_ending": 1, "outer_planes_before_relaxing": "Mo, P at 1.6 Å", "on_the_relaxed_bare_face": "each element's outermost atom lies at a depth of 0.0 Å for Mo and 1.4 Å for P", "note": "The lattice lengths are the unstrained crystal's, and the bare levels the strained film's.", "bare_work_function_eV": 4.23}, "fit": "4 cells of MoP(0001) on 1 of Pd₂Si(0001), with [11-20] along [11-20], in 36.2 Å² and 68 atoms; the film is strained by +0.1% and +0.1% in the plane and +0.1% along its normal", "values": {"work_of_separation_J_per_m2": 4.4, "shortest_distance_across_A": 2.71, "contact_potential_eV": -0.3}, "standard_errors": {}, "definitions": {"work_of_separation_J_per_m2": "The energy to part the interface into two relaxed slabs, with the film still strained.", "shortest_distance_across_A": "The shortest distance between an atom of the substrate and one of the film.", "contact_potential_eV": "The film's work function less the substrate's, on the bare faces that join."}, "search": ["the learned potential PET-MAD, with D3's dispersion, relaxed 32 placings of 4 pairs of endings, and has a work of separation of 4.66 J/m² for this one", "Pd₂Si ends, before relaxing and in one cell of its face, in Pd₃Si₂, Pd₃Si at 1.7 Å", "MoP ends, before relaxing and in one cell of its face, in Mo, P at 1.6 Å"], "other_endings": ["in the same DFT with Pd₂Si ending in Pd₃Si, Pd₃Si₂ at 1.7 Å, which ranks 0.15 J/m² behind: contact potential −0.44 eV and work of separation 4.25 J/m², with a bare work function of 4.66 eV for Pd₂Si and Mo–Si nearest across (its joined cell's furthest atom, of Si, moved 1.57 Å; less sure, for a rearranged joined cell)"], "bonding": "shortest distance across 2.71 Å (Mo–Pd, the film's atom first); contacts within 1.17 times their covalent radii and 0.7 Å of both atoms' shortest: Mo–Pd 33.1 per nm² at 2.71–3.18 Å, Mo–Si 16.6 per nm² at 2.72–2.74 Å", "structure": {"cell_A": [[6.466, 0.0, 0.0], [-3.233, 5.599, 0.0], [0.0, 0.0, 38.4]], "symbols": "Pd Pd Pd Si Pd Pd Pd Si Si Pd Pd Pd Si Pd Pd Pd Si Si Pd Pd Pd Si Pd Pd Pd Si Si Pd Pd Pd Si Pd Pd Pd Si Si P Mo P Mo P Mo P Mo P Mo P Mo P Mo P Mo P Mo P Mo P Mo P Mo P Mo P Mo P Mo P Mo", "substrate_atoms": 36, "positions_from_the_learned_potential_A": [[5.23, 2.13, 6.72], [2.46, 0.0, 6.72], [2.0, 3.47, 6.72], [-0.0, 0.0, 6.59], [-2.37, 4.1, 8.37], [4.74, 0.0, 8.37], [0.86, 1.5, 8.37], [0.0, 3.73, 8.18], [3.23, 1.87, 8.17], [5.19, 2.21, 10.1], [2.55, 0.0, 10.1], [1.95, 3.39, 10.1], [-3.23, 5.6, 10.08], [4.09, 4.12, 11.81], [4.75, 0.0, 11.81], [0.86, 1.48, 11.81], [-0.0, 3.73, 11.81], [3.23, 1.87, 11.81], [-1.27, 2.2, 13.55], [2.54, 0.0, 13.55], [1.96, 3.4, 13.55], [0.0, 0.0, 13.55], [-2.37, 4.12, 15.28], [1.52, 5.59, 15.28], [0.85, 1.48, 15.28], [-0.0, 3.73, 15.31], [3.23, 1.87, 15.27], [5.15, 2.21, 17.02], [2.58, 0.02, 17.02], [1.95, 3.36, 17.02], [6.46, 0.0, 16.98], [-2.39, 4.18, 18.71], [1.58, 5.58, 18.73], [0.8, 1.44, 18.72], [0.0, 3.73, 18.77], [3.23, 1.87, 18.75], [3.23, 1.86, 31.81], [1.62, 2.79, 30.22], [3.23, 1.86, 28.64], [1.62, 2.8, 27.04], [3.23, 1.87, 25.46], [1.65, 2.84, 23.86], [3.23, 1.87, 22.22], [1.79, 3.04, 20.69], [0.0, 1.86, 31.81], [4.85, 2.79, 30.22], [-0.0, 1.86, 28.64], [4.85, 2.8, 27.04], [0.02, 1.86, 25.45], [4.87, 2.75, 23.86], [0.13, 1.89, 22.25], [4.97, 2.53, 20.69], [1.62, 4.66, 31.81], [-0.0, 5.59, 30.22], [1.62, 4.66, 28.64], [-0.0, 5.6, 27.04], [1.61, 4.68, 25.45], [3.18, 0.01, 23.87], [1.53, 4.76, 22.25], [2.92, 0.03, 20.69], [-1.62, 4.66, 31.81], [3.23, 5.59, 30.22], [-1.62, 4.66, 28.64], [3.23, 5.6, 27.04], [-1.63, 4.65, 25.45], [3.23, 5.6, 23.88], [-1.66, 4.54, 22.25], [-3.23, 5.6, 20.86]], "relaxed_positions_A": [[5.23, 2.13, 6.72], [2.46, 0.0, 6.72], [2.0, 3.47, 6.72], [-0.0, 0.0, 6.59], [-2.37, 4.1, 8.37], [4.74, 0.0, 8.37], [0.86, 1.5, 8.37], [0.0, 3.73, 8.18], [3.23, 1.87, 8.17], [5.19, 2.21, 10.1], [2.55, 0.0, 10.1], [1.95, 3.39, 10.1], [-3.23, 5.6, 10.08], [4.09, 4.12, 11.81], [4.75, 0.0, 11.81], [0.86, 1.48, 11.81], [0.0, 3.73, 11.81], [3.23, 1.87, 11.81], [-1.27, 2.2, 13.55], [2.54, 0.0, 13.55], [1.96, 3.4, 13.55], [0.0, 0.0, 13.55], [-2.38, 4.12, 15.29], [1.52, 5.6, 15.29], [0.85, 1.48, 15.29], [-0.0, 3.73, 15.28], [3.23, 1.86, 15.28], [5.18, 2.21, 17.04], [2.56, -0.0, 17.04], [1.95, 3.38, 17.04], [6.46, -0.0, 17.02], [-2.39, 4.16, 18.77], [1.57, 5.59, 18.78], [0.82, 1.45, 18.77], [-0.0, 3.73, 18.77], [3.23, 1.87, 18.74], [3.23, 1.86, 31.83], [1.62, 2.79, 30.24], [3.23, 1.86, 28.66], [1.62, 2.8, 27.06], [3.23, 1.86, 25.48], [1.67, 2.85, 23.89], [3.23, 1.87, 22.23], [1.82, 3.09, 20.72], [0.0, 1.86, 31.83], [4.85, 2.79, 30.24], [-0.0, 1.86, 28.66], [4.85, 2.8, 27.06], [0.03, 1.86, 25.48], [4.87, 2.73, 23.89], [0.17, 1.91, 22.28], [5.0, 2.48, 20.72], [1.62, 4.66, 31.83], [0.0, 5.59, 30.24], [1.62, 4.66, 28.66], [0.0, 5.6, 27.06], [1.6, 4.69, 25.48], [3.16, 0.01, 23.89], [1.49, 4.8, 22.28], [2.88, 0.03, 20.72], [-1.61, 4.66, 31.83], [3.23, 5.59, 30.24], [-1.62, 4.66, 28.66], [3.23, 5.6, 27.06], [-1.63, 4.64, 25.48], [3.23, 5.6, 23.91], [-1.67, 4.49, 22.28], [-3.23, 5.6, 20.91]], "largest_force_eV_per_A": 0.021}, "run_times": ["structure search with the learned potential PET-MAD and D3 (68 atoms): 109 s on 16 vCPUs (Intel Xeon).", "r²SCAN+rVV10 relaxation of a slab in our DFT code, 5 runs (32 to 68 atoms): 41 to 330 s each on 16 vCPUs (AMD EPYC, Intel Xeon).", "r²SCAN+rVV10 single point of a slab in our DFT code, 5 runs (32 to 68 atoms): 19 to 212 s each on 16 vCPUs (AMD EPYC)."]}